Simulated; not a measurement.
{"formula": "SrAgSbS3", "space_group": "P2_1/m", "property": "lattice thermal conductivity", "of": {"temperature_K": 300}, "method": {"name": "harmonic phonons by finite displacements in r²SCAN", "program": "Our DFT code for the forces and phonopy 4.13 for the interpolation, with our own scripts for the force constants and sums", "known_error": "In our tests of r²SCAN, 11 of 136 crystals with a measured structure had an imaginary mode, and in 7 crystals whose lowest mode was at 20i to 73i cm⁻¹, VASP's lay within 9 cm⁻¹ of it."}, "notes": ["Wavevectors q are in the reciprocal axes of the conventional cell.", "The values leave out spin–orbit coupling.", "The remaining notes are on the crystal's structure and ground state.", "r²SCAN puts Cu's and Ag's filled d levels too high, so such a compound's gap is typically 0.6 to 1.1 eV too narrow, and can close."], "structure": {"cell": {"a": 8.255, "b": 4.039, "c": 8.995, "beta": 104.04}, "sites": [["Ag", "2e", 0.0967, 0.25, 0.0898], ["Sr", "2e", 0.2009, 0.25, 0.7484], ["Sb", "2e", 0.6777, 0.25, 0.6469], ["S", "2e", 0.1076, 0.25, 0.384], ["S", "2e", 0.5664, 0.25, 0.3549], ["S", "2e", 0.7541, 0.25, 1.0007]], "relaxed_in": "r²SCAN", "starting_structure": "a calculated one from the Alexandria database"}, "values": {"conductivity_W_per_m_K": null}, "ground_state": {"method": "r²SCAN", "program": "our DFT code", "energy_above_hull_meV_per_atom": 99, "magnetic_order": "none"}, "notes_on_the_results": {"notes": ["No conductivity was calculated, since the Boltzmann equation needs every phonon to be real.", "There are imaginary modes at 8 of the 8 wavevectors that were calculated. The lowest calculated mode is 63i cm⁻¹ at q = (0, 1/2, 0). It has 60% of its kinetic energy on Sb and 35% on S. So the crystal would distort at 0 K, unless zero-point motion prevents it. Heat can make such a structure stable, which harmonic phonons can't show."]}, "run_times": {"this_property": ["Our DFT code, r²SCAN single point (12 atoms, 96 k-points): 18 s on 4 vCPUs (AMD EPYC).", "Our DFT code, r²SCAN single point, 96 runs: from 11 s (12 atoms, 96 k-points) to 51 s (24 atoms, 48 k-points) on 16 vCPUs, summing to 38 min.", "Our DFT code, r²SCAN DFPT permittivity and Born charges with their ground state (12 atoms, 80 k-points, further k-points of its own for the field's response): 51 s on 16 vCPUs (AMD EPYC).", "phonopy, phonon spectrum and thermal properties from given force constants (12 atoms): 3 s on 4 vCPUs (AMD EPYC).", "phonopy, phonon density of states from given force constants (12 atoms): 2 s on 4 vCPUs (AMD EPYC).", "Together these used 10 vCPU-hours."]}}